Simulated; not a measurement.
{"formula": "C7H15ClN2O4", "space_group": "P1", "property": "effective masses", "method": {"name": "r²SCAN+rVV10 without spin–orbit coupling or phonons, as the bare bands' conductivity masses, averaged over each edge's carriers at 300 K", "program": "The DFT code and BoltzTraP2 26.3.1"}, "notes": ["A carrier's mass is the harmonic mean over directions.", "The distance to the next band is the least at one k-point, among the states within 0.1 eV of the edge.", "A density-of-states mass gives the effective density of states at 300 K, and can lie under the conductivity mass where a band isn't parabolic.", "Coordinates of k are in the reciprocal axes of the conventional cell.", "The remaining notes are on the crystal's structure and ground state.", "In a crystal of molecules, the gap in r²SCAN+rVV10 was typically 35 to 45% narrower than by G₀W₀ in our tests."], "caution": "Some of these results are doubtful; see the notes after them.", "structure": {"cell": {"a": 6.666, "b": 8.561, "c": 8.5, "alpha": 78.76, "beta": 84.92, "gamma": 81.86}, "sites": [["C", "1a", 0, 0, 0], ["C", "1a", 0.0147, 0.1749, 0.1984], ["C", "1a", 0.0719, 0.687, 0.7652], ["C", "1a", 0.0692, 0.0207, 0.3166], ["C", "1a", 0.195, 0.6404, 0.6171], ["C", "1a", 0.271, 0.3714, 0.8063], ["C", "1a", 0.3514, 0.492, 0.6665], ["C", "1a", 0.6133, 0.0554, 0.1954], ["C", "1a", 0.704, 0.1779, 0.0612], ["C", "1a", 0.7651, 0.9061, 0.245], ["C", "1a", 0.8973, 0.5229, 0.5536], ["C", "1a", 0.8965, 0.8588, 0.1014], ["C", "1a", 0.9566, 0.3675, 0.6688], ["C", "1a", 0.968, 0.5483, 0.8683], ["H", "1a", 0.0687, 0.2852, 0.6136], ["H", "1a", 0.13, 0.0468, 0.4223], ["H", "1a", 0.155, 0.2296, 0.1658], ["H", "1a", 0.1773, 0.7254, 0.8367], ["H", "1a", 0.1649, 0.977, 0.0042], ["H", "1a", 0.147, 0.5764, 0.4055], ["H", "1a", 0.1859, 0.9407, 0.2636], ["H", "1a", 0.2797, 0.7392, 0.5612], ["H", "1a", 0.3152, 0.3917, 0.9205], ["H", "1a", 0.3226, 0.2476, 0.7949], ["H", "1a", 0.4017, 0.4358, 0.5624], ["H", "1a", 0.4833, 0.5335, 0.705], ["H", "1a", 0.4842, 0.0151, 0.1515], ["H", "1a", 0.5571, 0.1093, 0.3001], ["H", "1a", 0.6522, 0.3002, 0.0782], ["H", "1a", 0.6577, 0.1642, 0.9452], ["H", "1a", 0.6824, 0.807, 0.3027], ["H", "1a", 0.7753, 0.5959, 0.6104], ["H", "1a", 0.8034, 0.5678, 0.8635], ["H", "1a", 0.7945, 0.8182, 0.0285], ["H", "1a", 0.8217, 0.3073, 0.7072], ["H", "1a", 0.834, 0.494, 0.4503], ["H", "1a", 0.8057, 0.9794, 0.4579], ["H", "1a", 0.9077, 0.2604, 0.254], ["H", "1a", 0.9571, 0.7893, 0.7291], ["H", "1a", 0.9587, 0.807, 0.4274], ["H", "1a", 0.9667, 0.0147, 0.8739], ["H", "1a", 1.0016, 0.5319, 0.9943], ["H", "1a", 0.9976, 0.2956, 0.9143], ["H", "1a", 1.0101, 0.757, 0.1418], ["O", "1a", 0.3215, 0.4537, 0.2333], ["O", "1a", 0.3117, 0.0416, 0.635], ["O", "1a", 0.3843, 0.7207, 0.223], ["O", "1a", 0.4701, 0.5971, -0.0049], ["O", "1a", 0.5119, 0.9588, 0.8596], ["O", "1a", 0.5819, 0.8296, 0.634], ["O", "1a", 0.6601, 0.5133, 0.2258], ["O", "1a", 0.6541, 0.0953, 0.6146], ["N", "1a", 0.0447, 0.3916, 0.8179], ["N", "1a", 0.0601, 0.6214, 0.4949], ["N", "1a", 0.8961, 0.9281, 0.3727], ["N", "1a", 0.9275, 0.1549, 0.0504], ["Cl", "1a", 0.4597, 0.5716, 0.1686], ["Cl", "1a", 0.5135, 0.9804, 0.6872]], "relaxed_in": "r²SCAN+rVV10", "starting_structure": "a measured one from the Crystallography Open Database"}, "values": {"electron_mass_mₑ": 0.79, "electron_masses_by_direction_mₑ": {"at 21° from [111]": 0.65, "at 20° from [11−1]": 0.77, "at 9° from [1−10]": 1.0}, "electron_density_of_states_mass_mₑ": 0.79, "effective_density_of_conduction_states_at_300_K_per_cm3": 1.7e+19, "conduction_bottom_at": "Γ", "distance_to_the_next_conduction_band_eV": 0.79, "hole_mass_mₑ": 6.3, "hole_masses_by_direction_mₑ": {"at 10° from [01−1]": 3.4, "at 13° from a": 6.4, "at 13° from [011]": 39}, "hole_density_of_states_mass_mₑ": 5.4, "effective_density_of_valence_states_at_300_K_per_cm3": 3.2e+20, "valence_top_at": "zone-boundary point k = (0.5, 0, 0)", "distance_to_the_next_valence_band_eV": 0.18}, "ground_state": {"method": "r²SCAN+rVV10", "program": "dft", "energy_above_hull_meV_per_atom": 457, "magnetic_order": "none"}, "notes_on_the_results": {"notes": ["The remaining notes are on the crystal's structure and ground state.", "The crystal's relaxation moved far from the starting structure.", "Its volume ends 6% smaller than in the measured structure from which it began. The calculation leaves out thermal and zero-point expansion."], "on_the_method": {"known_error": "We have no test on crystals of molecules or on bands as narrow as its holes', whose masses depend strongly on the functional, and whose real carriers often hop as small polarons."}}, "run_times": {"this_property": ["r²SCAN+rVV10 single point with band energies, 5 runs (58 atoms, 24 k-points): from 25 s (bands at 58 k-points) to 75 s (bands at 320 k-points) on 16 vCPUs (AMD EPYC), summing to 4.9 min.", "BoltzTraP2, band interpolation and Boltzmann transport (58 atoms, 3 bands, 578 irreducible k-points): 5 s on 4 vCPUs (AMD EPYC).", "Together these used 78 vCPU-minutes."]}}